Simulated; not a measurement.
{"reaction": "GaMe2Cl → GaMeCl + Me", "what": "Loss of Me from chlorodimethylgallium as a radical, in the gas", "ligands": {"Me": "methyl"}, "about": "Each species is calculated as one uncharged molecule in vacuum, in its lowest form found, whatever its form in a real solid, liquid or vapour. Molecules are chosen to fill series, and some have never been made.", "series": ["Loss of Me from MMe2Cl as a radical, in the gas", "Loss of X from GaClX2 as a radical, in the gas", "Loss of Me from GaMe2Z as a radical, in the gas", "Loss of Me from GaMeₙCl₃₋ₙ as a radical, in the gas"], "method": {"program": "The DFT code, in Gaussian basis sets, with all electrons and scalar relativity (X2C).", "structures": "Shapes, conformers and spins were searched with the learned potential OrbMol-v2. The lowest few of each spin were then relaxed in PBE0-D3(BJ), which also gave the harmonic vibrations. That used x2c-TZVPPall on C and H, and the energies' basis on other atoms.", "energies": "Single points on those structures, each with a search for lower electronic states, in x2c-TZVPPall (quadruple zeta from K on) with added diffuse functions, and with no counterpoise correction. Open shells are unrestricted, and so is a singlet where that lowers it. Each species has the spin that is lowest in ωB97M-V, which is the main method. ωB97M(2) is a double hybrid.", "CCSD(T)": "On restricted Hartree–Fock orbitals, in x2c-TZVPPall, plus MP2's change on going to x2c-QZVPPall with added diffuse functions. Hf to Hg instead have cc-pwCVTZ-PP and cc-pwCVQZ-PP, with core potentials. The valence is correlated, with any shells just under it, and the rest is frozen. It isn't extrapolated to a complete basis.", "thermal_terms": "An ideal gas at 1 bar, of rigid rotors with PBE0-D3(BJ)'s unscaled harmonic vibrations. The entropy of modes under about 100 cm⁻¹ is damped by Grimme's formula. Only one conformer counts, so entropies and free energies of floppy molecules are rough. All the methods share these terms, and the spin–orbit shift.", "charges_and_bond_orders": "Intrinsic charges and spin populations come from the DFT code's own form of intrinsic atomic orbitals, and bond orders are Wiberg–Mayer indices in similar orbitals.", "spin_orbit_coupling": "Only degenerate radicals' first-order lowering is counted, from their PBE0 orbitals, or for a free atom from the DFT code's built-in PBE atom."}, "check_against_measurements": "This reaction counts as unchecked, as the check had too few cases like it. On 36 measured main-group bond enthalpies (nearly all to H, halogens or alkyls, and none of them to Ga or In), ωB97M-V is off by a mean of 10 kJ/mol (3.1%), and passes the marks that were set beforehand.", "check_of_the_search": "Of 139 random reactions that were searched again, with 2.5 times the effort and other random starts, 0 of 263 species and 2 of 32 saddles came out over 4 kJ/mol lower. The largest fall in a barrier was 41 kJ/mol (13%). The reaction enthalpies moved by a mean of 0.1 kJ/mol (0.04%). That leaves out 1 whose repeat hadn't ended.", "products_less_reactants": {"enthalpy_at_298_K_kJ_per_mol": {"ωB97M-V": 313.7, "PBE0-D3(BJ)": 304.2, "r²SCAN-D4": 288.8, "ωB97M(2)": 319.0, "CCSD(T)": 316.8}, "agreement": "The 5 values agree on its sign. They span 30 kJ/mol, or 10% of ωB97M-V's.", "its_parts_kJ_per_mol": {"ωB97M-V electronic energy": 327.9, "spin–orbit shift": 0.0, "PBE0-D3(BJ) zero-point energy": -18.2, "heating to 298 K": 4.1}, "PBE0-D3(BJ)_entropy_at_298_K_J_per_mol_K": 157, "ωB97M-V_Gibbs_energy_at_1_bar_kJ_per_mol": {"298 K": 267, "500 K": 234, "700 K": 201}, "D3(BJ)_dispersion's_part_of_PBE0's_value_kJ_per_mol": 4.9}, "the_broken_bond_in_PBE0-D3(BJ)": {"ligand": "Me", "distances_Å": {"Ga–C": 1.942}, "bond_order": 0.88, "relaxed_force_constant_N_per_m": 244, "ligand's_intrinsic_charge_e": -0.28, "ligand's_Bader_charge_e": -0.37, "electronic_energy_to_part_the_unrelaxed_fragments_kJ_per_mol": 353, "their_relaxation_afterwards_kJ_per_mol": {"the rest": -2, "the ligand": -33}}, "ceilings_on_the_rate": {"method": "A rough ceiling, as no path was searched: the equilibrium constant, times the rate at which the two products would rejoin if every collision of hard spheres 5 Å across did so, and at most kT/h. A barrier to rejoining, a change of spin or the need to line up makes the real rate lower, perhaps by powers of ten. It's the forward rate alone, in the high-pressure limit, so a small molecule at a reactor's pressure can be far slower, and a surface far faster. The rates aren't checked against measurements, and an error of 10 kJ/mol changes one 8-fold at 300 °C. The methods share their entropies, whose error can be tenfold too, and isn't in the spread.", "200 °C": {"log10_of_the_rate_per_s": {"ωB97M-V": -16.3, "PBE0-D3(BJ)": -15.2, "r²SCAN-D4": -13.5, "ωB97M(2)": -16.9, "CCSD(T)": -16.6}, "spread_across_methods_in_powers_of_ten": 3.3, "in_ωB97M-V": {"set_by": "the products' parting", "ΔH_kJ_per_mol": 314, "log10_of_the_prefactor_of_exp(−ΔH/RT)_per_s": 18.3}}, "300 °C": {"log10_of_the_rate_per_s": {"ωB97M-V": -10.2, "PBE0-D3(BJ)": -9.4, "r²SCAN-D4": -8.0, "ωB97M(2)": -10.7, "CCSD(T)": -10.5}, "spread_across_methods_in_powers_of_ten": 2.8, "in_ωB97M-V": {"set_by": "the products' parting", "ΔH_kJ_per_mol": 313, "log10_of_the_prefactor_of_exp(−ΔH/RT)_per_s": 18.3}}, "400 °C": {"log10_of_the_rate_per_s": {"ωB97M-V": -6.0, "PBE0-D3(BJ)": -5.3, "r²SCAN-D4": -4.1, "ωB97M(2)": -6.4, "CCSD(T)": -6.2}, "spread_across_methods_in_powers_of_ten": 2.3, "in_ωB97M-V": {"set_by": "the products' parting", "ΔH_kJ_per_mol": 313, "log10_of_the_prefactor_of_exp(−ΔH/RT)_per_s": 18.3}}}, "species": [{"species": "GaMe2Cl", "name": "chlorodimethylgallium", "formula": "C2H6ClGa", "spin": "singlet", "starts_relaxed": {"by the learned potential": 16, "by DFT, until clearly higher": 1}, "in_PBE0-D3(BJ)": {"bonds_to_the_centre": [{"ligand": "Me", "count": 2, "distances_Å": {"Ga–C": 1.942}, "bond_order": 0.88, "relaxed_force_constant_N_per_m": 244, "ligand's_intrinsic_charge_e": -0.28}, {"ligand": "Cl", "count": 1, "distances_Å": {"Ga–Cl": 2.169}, "bond_order": 0.94, "relaxed_force_constant_N_per_m": 205, "ligand's_intrinsic_charge_e": -0.37}], "angles_degrees": {"C–Ga–C": [133], "C–Ga–Cl": [113]}, "centre's_charge_e": {"intrinsic": 0.92, "Bader": 1.39}, "dipole_moment_D": 2.95, "highest_filled_level_eV": -7.84, "orbital_gap_eV": 6.94, "zero_point_energy_kJ_per_mol": 191.0, "entropy_at_298_K_J_per_mol_K": 356, "strongest_harmonic_infrared_bands_[cm⁻¹,km/mol]": [[383, 60], [619, 42], [750, 32], [786, 71], [1230, 17]], "atoms_Å": "Ga 0.000 0.000 0.000; C 0.459 -0.712 -1.748; H -0.442 -0.772 -2.360; H 1.148 -0.028 -2.246; H 0.916 -1.699 -1.684; C 0.182 -0.686 1.807; H 0.639 -1.675 1.826; H -0.803 -0.737 2.275; H 0.790 0.001 2.398; Cl -0.910 1.967 -0.086"}}, {"species": "GaMeCl", "name": "chloro(methyl)gallium", "formula": "CH3ClGa", "spin": "doublet", "⟨S²⟩_in_ωB97M-V": 0.754, "starts_relaxed": {"by the learned potential": 24, "by DFT, until clearly higher": 3}, "in_PBE0-D3(BJ)": {"bonds_to_the_centre": [{"ligand": "Me", "count": 1, "distances_Å": {"Ga–C": 1.994}, "bond_order": 0.92, "relaxed_force_constant_N_per_m": 171, "ligand's_intrinsic_charge_e": -0.22}, {"ligand": "Cl", "count": 1, "distances_Å": {"Ga–Cl": 2.18}, "bond_order": 1.01, "relaxed_force_constant_N_per_m": 193, "ligand's_intrinsic_charge_e": -0.35}], "angles_degrees": {"C–Ga–Cl": [115]}, "centre's_charge_e": {"intrinsic": 0.57, "Bader": 0.92}, "centre's_intrinsic_spin_population": 0.68, "dipole_moment_D": 2.75, "highest_filled_level_eV": -6.0, "orbital_gap_eV": 3.03, "zero_point_energy_kJ_per_mol": 94.6, "entropy_at_298_K_J_per_mol_K": 318, "strongest_harmonic_infrared_bands_[cm⁻¹,km/mol]": [[368, 65], [502, 21], [726, 17], [1426, 3], [1437, 7]], "atoms_Å": "Ga 0.000 0.000 0.000; C 1.045 1.697 0.048; H 1.202 2.004 -0.987; H 0.524 2.472 0.605; H 2.005 1.466 0.512; Cl 0.962 -1.624 -1.090"}}, {"species": "Me", "name": "methyl radical", "formula": "CH3", "smiles": "[CH3]", "spin": "doublet", "⟨S²⟩_in_ωB97M-V": 0.753}], "run_times": ["search over shapes, conformers and spins, with the learned potential OrbMol-v2, 3 runs (4 to 10 atoms): 14 to 27 s each on 4 vCPUs (AMD EPYC).", "PBE0-D3(BJ) relaxations and vibrations, in the DFT code, 3 runs (4 to 10 atoms): 14 to 147 s each on 4 vCPUs (AMD EPYC, Intel Xeon).", "single points in four functionals, with PBE0's charges and bond orders, in the DFT code, 3 runs (4 to 10 atoms): 15 to 62 s each on 4 vCPUs (AMD EPYC).", "CCSD(T) in a triple-zeta basis, and MP2 in a quadruple-zeta one, in the DFT code, 2 runs (6 to 10 atoms): 34 to 39 s each on 8 vCPUs (AMD EPYC).", "CCSD(T) in a triple-zeta basis, and MP2 in a quadruple-zeta one, in the DFT code (4 atoms): 4 s on 4 vCPUs (AMD EPYC).", "PBE0-D3(BJ) single points of the two unrelaxed fragments, in the DFT code (6 atoms): 6 s on 4 vCPUs (AMD EPYC)."]}